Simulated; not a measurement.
{"formula": "La3ONS2", "space_group": "C2/m", "property": "Seebeck coefficient against doping and temperature", "of": {"carriers": "holes"}, "method": {"name": "Boltzmann equation at a constant relaxation time, on r²SCAN's bands with spin–orbit coupling", "program": "The DFT code and BoltzTraP2 26.3.1", "known_error": "In our only tests with gaps over 1 eV in r²SCAN, on three oxides and TiCoSb, whose gaps reach 2.2 eV, it fell short of all 14 measured coefficients, typically by a third. Our checks add no k-points between the lines that a note describes, so a value can occasionally be off by several times what they show, above all where many bands cross near an edge, as in a supercell."}, "notes": ["Each mass is that of one parabolic band with as many holes and the same conductivity or Seebeck coefficient.", "The values without an axis are for grains of all orientations side by side. In so low a symmetry the axes are the conductivity's principal ones, which are found anew at each doping and temperature.", "While one sign of carrier conducts, the coefficient depends on how the relaxation time changes with energy, and not on its length. The second set of values has scattering in proportion to the density of states, which in doped crystals missed measurements by more, nearly always falling short, and sometimes had the wrong sign.", "Doping only moves the Fermi level in the static crystal's bands, which is crude at 10²¹ per cm³. Phonon drag and polarons are left out, and whether the crystal can be so doped or so heated isn't calculated.", "The remaining notes are on the crystal's structure and ground state.", "The gap in r²SCAN is typically 20 to 30% too narrow, by our tests."], "caution": "Some of these results are doubtful; see the notes after them.", "structure": {"cell": {"a": 15.88, "b": 4.091, "c": 10.07, "beta": 97.78}, "sites": [["La", "4i", 0.0447, 0, 0.2696], ["La", "4i", 0.2014, 0, 0.6706], ["La", "4i", 0.3854, 0, 0.0481], ["O", "4i", 0.4663, 0, 0.8565], ["N", "4i", 0.1013, 0, 0.8105], ["S", "4i", 0.2108, 0, 0.1552], ["S", "4i", 0.369, 0, 0.5235]], "relaxed_in": "r²SCAN", "starting_structure": "a calculated one, made by putting other elements into a structure from the Materials Project or the Crystallography Open Database and relaxing it with the learned potential PET-OMat"}, "values": {"net_doping_per_cm3": [1e+18, 1e+19, 1e+20, 1e+21], "seebeck_coefficient_microvolt_per_K": {"300 K": [716, 517, 322, 143], "600 K": [786, 588, 390, 193], "900 K": [814, 615, 417, 217]}, "seebeck_coefficient_with_scattering_by_density_of_states_microvolt_per_K": {"300 K": [633, 436, 245, 99], "600 K": [748, 550, 353, 171], "900 K": [794, 596, 398, 205]}, "seebeck_coefficient_by_axis_microvolt_per_K": {"best conducting": {"300 K": [750, 552, 356, 170], "600 K": [803, 604, 406, 204], "900 K": [817, 619, 420, 217]}, "second": {"300 K": [685, 487, 291, 105], "600 K": [753, 555, 356, 162], "900 K": [800, 602, 404, 212]}, "third": {"300 K": [680, 482, 287, 112], "600 K": [777, 579, 381, 193], "900 K": [821, 623, 425, 228]}}, "conductivity_over_relaxation_time_1e18_per_ohm_m_s": {"300 K": [0.007, 0.069, 0.69, 6.1], "600 K": [0.0053, 0.053, 0.53, 4.9], "900 K": [0.0043, 0.043, 0.43, 4.1]}, "conductivity_over_relaxation_time_by_axis_1e18_per_ohm_m_s": {"best conducting": {"300 K": [0.01, 0.1, 1.0, 11], "600 K": [0.0096, 0.096, 0.96, 9.4], "900 K": [0.0082, 0.082, 0.81, 7.8]}, "second": {"300 K": [0.0072, 0.072, 0.7, 5.3], "600 K": [0.0042, 0.042, 0.41, 3.5], "900 K": [0.003, 0.03, 0.3, 2.7]}, "third": {"300 K": [0.0036, 0.036, 0.34, 2.5], "600 K": [0.0023, 0.023, 0.22, 1.9], "900 K": [0.0018, 0.018, 0.18, 1.7]}}, "fermi_level_below_the_valence_band_top_eV": {"300 K": [-0.14, -0.08, -0.02, 0.05], "600 K": [-0.36, -0.24, -0.12, 0.02], "900 K": [-0.58, -0.41, -0.23, -0.04]}, "conductivity_mass_in_electron_masses": {"300 K": [4.1, 4.1, 4.1, 4.6], "600 K": [5.3, 5.3, 5.3, 5.7], "900 K": [6.5, 6.5, 6.5, 6.9]}, "seebeck_mass_in_electron_masses": {"300 K": [5.6, 5.6, 5.6, 5.7], "600 K": [4.8, 4.8, 4.8, 4.5], "900 K": [4.0, 4.0, 4.0, 3.7]}, "highest_power_factor_over_relaxation_time_1e10_W_per_m_K2_s": {"300 K": 13, "600 K": 18, "900 K": 19}, "doping_at_that_power_factor_per_cm3": {"300 K": 8e+20, "600 K": 1e+21, "900 K": 1e+21}, "seebeck_coefficient_at_that_power_factor_microvolt_per_K": {"300 K": 160, "600 K": 193, "900 K": 217}, "gap_of_these_bands_eV": 2.27}, "ground_state": {"method": "r²SCAN", "program": "dft", "energy_above_hull_meV_per_atom": 4, "magnetic_order": "none"}, "notes_on_the_results": {"notes": ["The bands have a gap of 2.27 eV, against a gap of 2.28 eV without spin–orbit coupling. r²SCAN puts empty f bands too low and filled ones too high, so these results would be unreliable if the narrow f bands of La lay near a band edge, which this calculation doesn't tell.", "Within 0.3 eV of their top, the valence bands have maxima at the zone-boundary point k = (1, 0, 0) (one valley), at a point near k = (0, 0.46, 0) (2 valleys, 0.03 eV lower), at the zone-boundary point k = (0.5, 0.5, 0) (one valley, 0.11 eV lower) and at Γ (one valley, 0.14 eV lower). Here k is in the reciprocal axes of the conventional cell. Valleys with a barrier of under 15 meV between them count as one. Where two bands cross, the interpolation can make the crossing look like a valley.", "The sums count the calculated bands' states within 1.2 eV of the band edges, with BoltzTraP2's limit on the Fermi function's argument (fd._FD_XMAX) set to 60. For the second set, our script finds the mean squared velocity at each energy in bins of 0.005 meV, on up to eight randomly shifted k-meshes.", "BoltzTraP2 interpolated the bands from 430 k-points that symmetry leaves distinct, and misses further points near the edges by about 1 meV. The crystal's lattice planes lie up to 10.0 Å apart, so each k-point near a band edge was put on a line of 12 across the zone, at right angles to those planes. As a check, the sums were repeated with lines of half as many, and with a Fourier series that is smoother from one line to the next, each time with other random shifts. That changes the given tables of Seebeck coefficients and conductivities by 2% or less, with a coefficient's size taken as at least 86 μV/K and at most 500.", "The highest power factor is sought among the dopings of 10¹⁷ to 10²¹ per cm³ that give the coefficient the carriers' own sign, and leave the Fermi level within 0.5 eV of the gap. At 600 and 900 K it is still rising at one of those limits."]}, "run_times": {"this_property": ["r²SCAN+SOC single point with band energies, 2 runs (14 atoms, 36 k-points): 30 s (bands at 36 k-points) and 88 s (bands at 144 k-points) on 16 vCPUs (AMD EPYC).", "r²SCAN+SOC single point with band energies, 2 runs (14 atoms, 36 k-points, bands at 142 k-points): 3.4 to 3.5 min each on 16 vCPUs (Intel Xeon).", "BoltzTraP2, band interpolation and Boltzmann transport, 3 runs (14 atoms, 14 bands): from 10 s (220 irreducible k-points) to 12 s (430 irreducible k-points) on 4 vCPUs (AMD EPYC), summing to 33 s.", "BoltzTraP2, band interpolation and search for valleys (14 atoms, 14 bands, 152 irreducible k-points): 2 s on 4 vCPUs (AMD EPYC).", "Together these used 2.4 vCPU-hours."]}}